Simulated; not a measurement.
{"material": "amorphous La₆₁Al₂₉Ba₁₀ oxide", "nominal_atomic_percent": {"Al": 11.84, "Ba": 4.08, "La": 24.9, "O": 59.18}, "how_its_cells_were_made": "The learned potential PET-MAD-S 1.6 cooled 6 melts of about 99 atoms (starting temperature 3600 to 4400 K) at 80 to 97 K/ps, with its pressure corrected to DFT's, to 45% of their starting temperature, and then to 300 K in a few ps. VASP, in r²SCAN+rVV10 without spin, then relaxed each glass's atoms and volume at 0 K. Springs kept the hot anions from pairing. So fast a quench leaves more disorder than a real glass has, and the composition may really crystallise or unmix.", "cell": "Number 6 of 6. One cell's values scatter about the glass's.", "atoms_in_the_cell": {"Al": 11, "Ba": 4, "La": 25, "O": 58}, "structure": {"method": "A learned potential's quench, last relaxed in r²SCAN+rVV10 by our DFT code.", "cubic_cell_side_angstrom": 11.546, "positions_angstrom": {"Al": [[8.63, 2.11, 6.96], [0.98, 8.48, 2.35], [1.48, 5.04, 6.55], [6.9, 7.31, 5.47], [10.34, 3.97, 5.16], [5.94, 9.48, 10.45], [2.7, 4.16, 1.42], [4.95, 1.21, 2.73], [2.21, 7.44, 8.81], [2.74, 11.21, 6.0], [10.8, 0.58, 10.52]], "Ba": [[9.95, 9.87, 1.0], [0.12, 1.74, 7.6], [9.61, 7.99, 4.12], [0.5, 5.37, 3.01]], "La": [[5.34, 5.83, 8.3], [8.1, 5.53, 2.13], [4.05, 6.5, 4.22], [6.61, 3.63, 5.01], [1.32, 8.51, 6.1], [4.39, 0.57, 11.22], [4.73, 2.21, 7.99], [5.78, 3.72, 11.43], [1.16, 1.41, 1.27], [9.62, 9.33, 7.87], [9.61, 3.53, 10.66], [1.65, 10.5, 9.36], [8.36, 1.42, 1.95], [7.69, 0.34, 9.35], [4.02, 7.31, 0.5], [11.02, 0.22, 4.37], [7.34, 11.37, 5.2], [3.21, 10.1, 3.06], [6.61, 9.36, 2.37], [2.04, 3.8, 9.9], [2.65, 2.74, 4.79], [9.44, 5.57, 7.84], [0.01, 6.64, 10.9], [7.84, 7.14, 10.76], [5.12, 9.56, 7.33]], "O": [[5.09, 4.13, 6.61], [5.38, 7.33, 6.38], [5.04, 9.66, 0.4], [2.28, 8.69, 1.2], [11.24, 4.85, 9.4], [7.5, 10.27, 7.5], [11.22, 7.57, 1.68], [11.29, 5.21, 6.13], [4.18, 0.34, 6.66], [3.56, 5.52, 2.08], [0.49, 10.08, 2.92], [8.38, 7.09, 6.4], [7.49, 5.24, 9.23], [3.41, 0.61, 1.93], [9.46, 0.73, 6.22], [0.07, 2.15, 10.57], [4.63, 8.18, 2.81], [8.94, 3.66, 6.2], [8.2, 7.84, 1.71], [9.21, 0.84, 11.21], [4.77, 2.59, 3.8], [5.71, 7.9, 9.71], [3.28, 9.61, 5.46], [6.17, 5.93, 0.53], [3.45, 3.04, 0.31], [4.39, 4.14, 9.46], [9.68, 4.82, 3.76], [10.75, 9.31, 5.86], [10.65, 11.18, 9.05], [5.45, 11.24, 3.51], [1.39, 10.9, 7.08], [2.0, 3.54, 7.34], [9.55, 5.66, 0.15], [9.61, 7.46, 9.28], [7.98, 3.51, 0.92], [2.58, 6.46, 10.18], [6.05, 1.85, 9.97], [2.08, 6.5, 7.32], [7.66, 1.85, 4.05], [8.7, 10.75, 3.18], [7.66, 9.72, 10.77], [0.42, 11.13, 11.39], [1.64, 7.73, 3.85], [7.09, 8.88, 4.69], [2.0, 0.45, 4.62], [6.91, 1.74, 6.91], [2.81, 1.16, 9.59], [0.69, 8.31, 9.02], [6.62, 6.01, 4.25], [10.74, 1.26, 2.32], [1.28, 4.74, 0.49], [11.48, 2.64, 5.04], [5.94, 1.48, 1.29], [3.2, 8.83, 8.41], [9.17, 2.32, 8.62], [2.3, 5.05, 4.98], [5.4, 10.78, 9.41], [1.92, 3.19, 2.67]]}}, "density": {"method": "The volume that VASP's r²SCAN+rVV10 gave after the learned potential's quench.", "known_error": "It was 4% from the measured density (root mean square) in 45 oxide glasses and dense films.", "g_per_cm3": 5.66}, "thermal_conductivity": {"method": "Calculated by the harmonic theory of Allen and Feldman, in r²SCAN+rVV10 without spin, by our plane-wave PAW DFT code. That relaxed the cell's atoms again at its volume, to 0.003 eV/Å, and found its force constants by perturbation theory, at 500 eV and Γ. They were interpolated to 4×4×4 wavevectors, with the long-ranged forces of the Born charges. A mode's diffusivity sums its couplings to the others by the heat flux, and we gave that sum's delta function a Gaussian's standard deviation of 0.9 meV, which is four spacings of the lower half of the modes. The modes have Bose–Einstein statistics, and the structure is frozen at every temperature. Anharmonicity, the long free paths of sound waves, any electrons' heat and a film's interfaces are left out.", "known_error": "It usually reads low, and it failed its check on films. For about 55 bulk oxide glasses at room temperature, it gave a median 0.8 of the measured value, and 0.65 to 1.1 for eight in ten. About a quarter of those were measured as diffusivities, which we multiplied by our own heat capacities. For 19 oxide and nitride films the median was 0.8 too, but that range was 0.5 to 1.6, and it predicted the changes between one laboratory's films no better than assuming none. In–Zn and In–Ga–Zn oxides read 0.45 to 0.75, and no oxide of Hf or Zr could be checked. Other temperatures are nearly unchecked, and the cold values can be much lower still, as Si₃N₄'s was at 100 K.", "cautions": ["Some of these results are doubtful; see the notes after them."], "at_300_k_w_per_m_k": 0.749, "along_x_y_and_z_at_300_k_w_per_m_k": [0.736, 0.759, 0.752], "by_temperature_w_per_m_k": {"100 K": 0.442, "150 K": 0.571, "200 K": 0.656, "250 K": 0.711, "300 K": 0.749, "400 K": 0.793, "500 K": 0.817, "600 K": 0.831}, "notes_on_the_results": {"cautions": ["In this cell, some interpolated modes away from Γ are imaginary, and are left out.", "In this cell, halving or doubling the Gaussian changes the value at 100 K by 14%."]}}, "dielectric_response": {"method": "Perturbation theory in r²SCAN+rVV10 by our DFT code, on a shifted 2×2×2 mesh, with the ions' part from the harmonic modes at Γ. One soft mode can dominate that part in a cell.", "known_error": "These weren't themselves checked against measurements. In 356 oxide cells both constants were a median 2% above those of a method in VASP, whose static constant erred by about 25% against measured oxides. That one was 1.6 to 1.8 times too high for five of nine films with much La or Zr, and only 0.4 to 0.6 of the four highest measured constants, those of Nb₂O₅, SrTa₂O₆, LaLuO₃ and a bismuth borate.", "electronic_dielectric_constant": 3.91, "static_dielectric_constant": 25.2, "mean_born_charges_e": {"Al": 2.55, "Ba": 2.72, "La": 4.05, "O": -2.42}}, "run_times": ["r²SCAN+rVV10 relaxation, perturbation theory with a field and Allen–Feldman sums in our DFT code (98 atoms): 591 s on 16 vCPUs (AMD EPYC)."]}